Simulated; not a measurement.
{"formula": "CaCu(CO3)2", "space_group": "P-1", "property": "band gap and magnetic moments under pressure", "method": {"name": "r²SCAN, from cells of slightly less and more volume with the shape and atoms relaxed, at 0 K", "program": "dft", "known_error": "In our tests of r²SCAN on nine mostly stiff crystals without moments, the gap's dE/d ln V was on average 1.0 eV from the measured one and its dE/dP 7 meV per GPa, though a soft crystal's error per GPa can be many times that, and those tests say nothing of a magnet's slopes."}, "notes": ["The remaining notes are on the crystal's structure and ground state.", "r²SCAN can choose the wrong magnetic order, or give one to a crystal that really has none."], "caution": "The crystal's structure or ground state is in some doubt; see the notes after the results.", "structure": {"cell": {"a": 4.597, "b": 4.924, "c": 5.842, "alpha": 92.58, "beta": 109.4, "gamma": 116.87}, "sites": [["Ca", "1a", 0, 0, 0], ["Cu", "1g", 0, 0.5, 0.5], ["C", "2i", 0.4942, 0.2789, 0.73], ["O", "2i", 0.2253, 0.3056, 0.7295], ["O", "2i", 0.2386, 0.478, 0.2821], ["O", "2i", 0.4941, 0.026, 0.7552]], "relaxed_in": "r²SCAN", "starting_structure": "a calculated one from the Alexandria database"}, "values": {"gap_slope_with_pressure_meV_per_GPa": -47.3, "gap_slope_with_log_volume_eV": 3.39, "least_direct_gap_slope_with_log_volume_eV": 3.02, "log_moment_slope_with_log_volume": 0.12, "hydrostatic_bulk_modulus_GPa": 71.7}, "ground_state": {"method": "r²SCAN", "program": "dft", "energy_above_hull_meV_per_atom": 2, "band_gap_eV": 1.47, "magnetic_order": "ferromagnetic", "kind_of_order_is_decided_in_this_method": false}, "notes_on_the_results": {"notes": ["With 2% less and more volume (steps of 0.02 in ln V), and the shape and atoms relaxed, in the same magnetic order, the pressure changes by +1.57 and −1.30 GPa, which is a bulk modulus of 71.7 GPa. Each 1% of volume changes a by 0.05%, b by 0.28% and c by 0.33%, and the angles too.", "The r²SCAN gap changes by −69 meV when squeezed and by +66 meV when stretched, so dE/d ln V is 3.39 eV and dE/dP is −47.3 meV per GPa.", "The least direct gap changes by −62 meV when squeezed and by +58 meV when stretched, so its dE/d ln V is 3.02 eV and its dE/dP is −42.1 meV per GPa.", "The integral of the spin density's size, which is 0.11 μB per atom, changes by −0.24% when squeezed and by +0.25% when stretched, so d ln m/d ln V is 0.12. The net moment doesn't change.", "The remaining notes are on the crystal's structure and ground state.", "The crystal's relaxation began in space group R-3 with 10 atoms in the primitive cell, and didn't keep that symmetry.", "The magnetic order is undecided, since the lowest states are too close to rank with confidence.", "Without a U, the gap in r²SCAN of a compound with moments on an open d shell can be several times too narrow."]}, "run_times": {"this_property": ["r²SCAN relaxation in a fixed cell, 11 runs (10 atoms, 384 k-points, spin-polarised): from 20 s (1 step) to 38 s (5 steps) on 16 vCPUs (AMD EPYC), summing to 5.3 min.", "r²SCAN single point with band energies, 3 runs (10 atoms, 384 k-points, bands at 130 k-points, spin-polarised): 14 to 21 s each on 16 vCPUs (AMD EPYC), summing to 52 s.", "Together these used 98 vCPU-minutes."]}}